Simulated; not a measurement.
{"formula": "AlNbO4", "space_group": "C2/m", "property": "doping limits", "method": {"name": "r²SCAN supercells of the charged native defects, at one k-point, relaxed in VASP, given their energies by single points in our DFT code, corrected for their size, and set against HSE06's band edges", "program": "VASP 6.6.1 for the supercells' structures, with our DFT code for their energies, our DFT code for the band edges and the permittivity, and pydefect 0.10.1 for the correction", "known_error": "Where two crystals' limits differed by 0.75 eV or more, the one with the lower value had reached the higher measured carrier density in 26 of 26 p-type pairs, mostly against three oxides, and 36 of 47 n-type ones, and in wide gaps the limits can be too hopeful by 0.7 eV or more. Those tests had VASP's energies for the supercells, and not our DFT code's. The cells weren't relaxed again in our DFT code, which would usually change the energies only slightly."}, "notes": ["The limits are from vacancies of Al, Nb and O; interstitial Al, Nb and O; the antisites O on Al, O on Nb, Al on O, Nb on O, Nb on Al and Al on Nb. Of the sites of O, only three were calculated. Net charges are in brackets, with any spin. With its electrons paired, each is taken at its usual charges, or, if it has none, at growing charges of both signs, up to one that is too great for it, and beyond 4 only as far as its ions' full charges lead. Unpaired electrons are tried where one of those states has a level for them. A listed state needn't be the defect's stable one anywhere in the gap, and at a high charge may include carriers that the host traps beside it. The supercell has 96 atoms, and its images lie 9.9 Å apart. There, at one mean-value k-point, away from Γ, VASP relaxed 124 defect structures with PBEsol, and then, with r²SCAN, each defect's best at each charge that it held. A relaxation stops, often at its first step in the second functional, once it is predicted to gain under 4 meV more in the first or 8 meV in the second, and that gain is counted. One that runs out of steps may have up to 50 meV left. The size correction (after Kumagai and Oba) uses a static permittivity of 9.6 to 15.5 by axis.", "A limit is the Fermi level at which the first of these native defects costs nothing, and says nothing of whether a dopant dissolves or is shallow.", "Aligned by the mean electrostatic potential, HSE06's valence-band top lies 0.76 eV below r²SCAN's, and its conduction-band bottom 0.36 eV above r²SCAN's, whose gap is 4.00 eV with the supercell's settings. HSE06 can make a gap this wide too narrow, and both limits too hopeful. In our tests the limits were up to 0.7 eV too hopeful in main-group oxides and nitrides, and the gaps fell shortest in salts, while those of titanates and a tantalate were about right. The chemical potentials are bounded by the crystal's competing phases, calculated in our DFT code with r²SCAN at 0 K, and by O₂ at 1000 K and 1 bar, with free energies from CODATA and the NIST-JANAF tables. Any lower form of its own formula is ignored.", "The remaining notes are on the crystal's structure and ground state.", "In a wide-gap oxide of Ti, V, Nb, Ta, Mo or W, the gap in r²SCAN is typically 0 to 15% below the measured edge of absorption, by our tests."], "values": {"host_band_gap_eV": 5.12, "p_type_limit_above_valence_band_eV": 2.08, "n_type_limit_below_conduction_band_eV": -0.19, "growth_for_these_limits": "the best for each doping", "are_only_lower_bounds": true}, "structure": {"cell": {"a": 12.135, "b": 3.766, "c": 6.482, "beta": 107.77}, "sites": [["Al", "4i", 0.2021, 0, 0.3235], ["Nb", "4i", 0.1047, 0, 0.7369], ["O", "4i", 0.0572, 0, 0.3624], ["O", "4i", 0.1409, 0, 0.0265], ["O", "4i", 0.2631, 0, 0.6418], ["O", "4i", 0.3575, 0, 0.2964]], "relaxed_in": "r²SCAN", "starting_structure": "a calculated one from the Materials Project"}, "ground_state": {"method": "r²SCAN", "program": "our DFT code", "energy_above_hull_meV_per_atom": 0, "magnetic_order": "none"}, "notes_on_the_results": {"notes": ["The formation energies and limits are from single points in our DFT code with r²SCAN, at the same k-point, on the structures that VASP relaxed in that functional. The elements' energies are our DFT code's too, as the chemical potentials are. The structures, the spins and the orbitals that decide which states count are VASP's. So are r²SCAN's own gap and band edges above, and the energy by which the perfect crystal traps a carrier, which therefore compares only roughly with the energies here.", "p-type limit: 2.08 eV, counted from the valence-band top into the gap. With the Fermi level there, Nb on Al (2+) costs nothing. This is in the growth that favours p-type doping most, with chemical potentials, counted from the elements at 0 K, of −6.62 eV for Al, −7.52 eV for Nb and −1.10 eV for O, in equilibrium with O₂ gas at 1000 K and 1 bar and solid Al₂O₃ from the Materials Project.", "In that growth, with the Fermi level at the valence-band top, the formation energies, in the order in which the donors would pin it, are −4.16 eV for Nb on Al (2+), −2.58 eV for the O vacancy (2+), −3.70 eV for interstitial Nb (4+, spin 1/2), an uncertain amount for Nb on O (7+), −4.32 eV for Al on O (5+), −4.71 eV for Nb on O (6+, spin 1/2), −2.07 eV for Nb on O (5+), −0.36 eV for Nb on Al (+, spin 1/2), −1.10 eV for Al on O (4+, spin 1/2), 0.61 eV for Nb on O (4+, spin 1/2), 0.52 eV for Al on O (3+), 0.58 eV for interstitial Al (2+, spin 1/2), 3.53 eV for Nb on O (3+), 1.37 eV for the O vacancy (+, spin 1/2), 4.32 eV for Al on O (2+, spin 1/2), 6.52 eV for O on Al (3+), 4.91 eV for O on Al (2+, spin 1/2), 7.40 eV for Nb on O (2+, spin 1/2), 7.48 eV for O on Nb (2+, spin 3/2), 6.08 eV for O on Al (+, spin 1), 8.37 eV for O on Nb (+, spin 1), 8.64 eV for Al on O (+, spin 1) and 10.64 eV for Nb on O (+). The energy of interstitial Nb (5+) isn't given, since its structure may not be the lowest. The energy of interstitial Al (3+) isn't given, since its structure may not be the lowest. Where an amount is called uncertain, the potentials at the distant atoms, on which its correction for the supercell's size is aligned, disagree among themselves. Where a defect costs more at a greater charge, by these energies it never takes that charge with the Fermi level in the gap. Nb on Al (2+) has 6 O at 1.86 to 2.14 Å, where Al had 6 O at 1.84 to 1.97 Å.", "n-type limit: −0.19 eV, counted from the conduction-band bottom into the gap, and so inside the band. Only with the Fermi level there would Al on Nb (2−) cost nothing. In a gap this wide, the error in that edge leaves it open whether n-type doping is hindered. This is in the growth that favours n-type doping most, with chemical potentials, counted from the elements at 0 K, of −2.58 eV for Al, −0.79 eV for Nb and −3.79 eV for O, in equilibrium with solid Al₂O₃ from the Materials Project and solid NbO₂ from the Materials Project.", "In that growth, with the Fermi level at the conduction-band bottom, the formation energies, in the order in which the acceptors would pin it, are 0.39 eV for Al on Nb (2−), 0.87 eV for the Al vacancy (3−), 3.25 eV for O on Al (5−), an uncertain amount for the Nb vacancy (5−), 4.98 eV for O on Al (4−, spin 1/2), an uncertain amount for the Nb vacancy (4−, spin 1/2), 5.42 eV for O on Al (3−), an uncertain amount for O on Nb (5−), 3.87 eV for the Al vacancy (2−, spin 1/2), an uncertain amount for O on Nb (4−, spin 1/2), 2.90 eV for Al on Nb (−, spin 1/2), 3.33 eV for interstitial O (−, spin 1/2), 11.22 eV for O on Nb (3−), 7.52 eV for O on Al (2−, spin 1/2), 5.05 eV for Nb on O (−), 12.20 eV for O on Nb (2−, spin 1/2), 7.34 eV for Al on O (−), 10.95 eV for O on Al (−) and 15.43 eV for O on Nb (−, spin 1). The energy of interstitial O (2−) isn't given, since its structure may not be the lowest. Where an amount is called uncertain, the potentials at the distant atoms, on which its correction for the supercell's size is aligned, disagree among themselves. Where a defect costs more at a greater charge, by these energies it never takes that charge with the Fermi level in the gap. Al on Nb (2−) has 4 O at 1.72 to 1.91 Å, where Nb had 4 O at 1.79 to 1.97 Å.", "O on Nb (3+) is left out, since it doesn't hold that charge here, and takes electrons from the valence band or from distant atoms. O on Nb (7−), O on Nb (6−), Al on O (3−), Al on O (2−), Nb on O (3−) and Nb on O (2−) are left out, since each doesn't hold that charge here, and gives electrons to the conduction band or to distant atoms. Whether a defect holds a charge was tested only in PBEsol or r²SCAN, so a state that is left out might be held with the Fermi level between r²SCAN's band edge and HSE06's. The n-type limit lies beyond r²SCAN's own band edge, so such a state could pin the Fermi level sooner. One of the runs for O on Nb (5−) gave no usable energy, so a cheaper form may have been missed. A hole or an electron in a wide orbital that is made of a band's own states is taken to move with that band's edge from r²SCAN to HSE06. The formation energies above include that change, which is 1.51 eV for O on Al (3+) and 0.73 eV for Al on O (−).", "A self-trapped electron in the perfect crystal, which isn't counted here, costs nothing with the Fermi level 0.38 eV below the conduction-band bottom, by VASP, so it may pin the Fermi level there first."]}, "run_times": {"this_property": ["Our DFT code, r²SCAN single point, 47 runs: from 6 s (12 atoms, 72 k-points) to 3.3 min (96 atoms, 1 k-point, spin-polarised, charged cell) on 4 vCPUs, summing to 50 min.", "Our DFT code, HSE06 single point with band energies (12 atoms, 36 k-points, bands at 6 k-points): 28 s on 16 vCPUs (AMD EPYC).", "Our DFT code, r²SCAN single point with band energies (12 atoms, 128 k-points, bands at 4 k-points): 8 s on 4 vCPUs (AMD EPYC).", "Our DFT code, r²SCAN DFPT Γ-point phonons, permittivity and Born charges with their ground state (12 atoms, 72 k-points, further k-points of its own for the field's response): 14 s on 16 vCPUs (AMD EPYC).", "pydefect, finite-size charge corrections, 175 runs: 2 to 4 s each on 4 vCPUs, summing to 6.9 min.", "Its runs, timed or not, include those on the perfect crystal, and any on an element, but not those behind its hull of competing phases."]}}